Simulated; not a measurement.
{"formula": "NiS2O6", "space_group": "R3", "property": "effective masses", "method": {"name": "r²SCAN+U+rVV10 without spin–orbit coupling or phonons, as the bare bands' conductivity masses, averaged over each edge's carriers at 300 K", "program": "The DFT code and BoltzTraP2 26.3.1"}, "notes": ["A carrier's mass is the harmonic mean over directions.", "The distance to the next band is the least at one k-point, among the states within 0.1 eV of the edge.", "The masses are averaged over magnetic domains.", "The moments are held in their order, which a real crystal may have lost at 300 K. Another order, even of nearly the same energy, can halve or double a heavy mass.", "Values are capped at 50 mₑ. A heavier mass is only rough, and the interpolation's noise can make it far too light.", "These masses can depend strongly on the U, and with the same U two codes differed by a quarter in one of our tests. Real carriers in such a crystal may hop as small polarons, which are left out.", "The remaining notes are on the crystal's structure and ground state.", "In our tests on oxides of divalent Mn or Ni, the gap in r²SCAN with a U was mostly too narrow, by up to 1.8 eV.", "r²SCAN+U+rVV10 can choose the wrong magnetic order, or give one to a crystal that really has none."], "caution": "Some of these results are doubtful; see the notes after them.", "values": {"electron_mass_mₑ": 29, "electron_masses_by_direction_mₑ": {"in the ab plane": 20, "along c": "over 50"}, "electron_density_of_states_mass_mₑ": 19, "effective_density_of_conduction_states_at_300_K_per_cm3": 2.1e+21, "distance_to_the_next_conduction_band_of_its_spin_eV": 0.14, "hole_mass_mₑ": 3.6, "hole_masses_by_direction_mₑ": {"in the ab plane": 12, "along c": 1.5}, "hole_density_of_states_mass_mₑ": 12, "effective_density_of_valence_states_at_300_K_per_cm3": 1e+21, "distance_to_the_next_valence_band_of_its_spin_eV": 0.03}, "structure": {"cell": {"a": 4.888, "c": 16.311}, "sites": [["Ni", "3a", 0, 0, 0], ["S", "3a", 0, 0, 0.27], ["S", "3a", 0, 0, 0.3977], ["O", "9b", 0.0621, 0.705, 0.9171], ["O", "9b", 0.0633, 0.3564, 0.0839]], "relaxed_in": "r²SCAN+U+rVV10 (U = 2.4 eV on Ni)", "starting_structure": "a calculated one from the Alexandria database"}, "ground_state": {"method": "r²SCAN+U+rVV10", "program": "dft", "energy_above_hull_meV_per_atom": 133, "magnetic_order": "antiferromagnetic"}, "notes_on_the_results": {"notes": ["Electrons: 20.2 mₑ in the ab plane and 340 along c, with a harmonic mean of 29.4. Their density-of-states mass, with all bands and valleys, is 19.2 mₑ. At the edge's own wavevector, the next band of its spin lies 0.17 eV higher. Among the states within 0.1 eV of the edge, that vertical distance falls to about 0.14 eV.", "The magnetic cell is twice as large as the crystal's primitive cell. That folds the bands, so the next band can be the same one, brought from another wavevector."], "on_the_method": {"known_error": "We have no test on magnets or on bands as narrow as its electrons' and holes', whose masses depend strongly on the functional and the U, and whose real carriers often hop as small polarons."}}, "run_times": {"this_property": ["r²SCAN+U+rVV10 single point with band energies, 6 runs (18 atoms, 256 k-points, spin-polarised): from 33 s (bands at 1 k-point) to 1.7 min (bands at 320 k-points) on 16 vCPUs (AMD EPYC), summing to 7.1 min.", "BoltzTraP2, band interpolation and Boltzmann transport (18 atoms, 12 bands, 675 irreducible k-points): 17 s on 4 vCPUs (AMD EPYC).", "Together these used 1.9 vCPU-hours."]}}